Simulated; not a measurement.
{"formula": "Sr2MgIn", "space_group": "Fm-3m", "property": "relaxed structure and formation energy", "method": {"name": "r²SCAN", "program": "dft", "known_error": "On alloys and other crystals with few anions or none in our tests, it missed measured formation enthalpies by 0.05 eV per atom and volumes by 1.5% on average. Its competing phases and elements may have used any of our builds. Put on one zero, their energies agreed within 0.13 meV per atom in nine of ten, but about one magnetic run in fifty ended in another state."}, "notes": ["A learned potential took the relaxation's first steps, and DFT finished it. No distortion of lower symmetry was looked for, except any that an order of spins or orbitals brings, so the crystal may be unstable against one.", "The hull is built from a list of measured and predicted phases of these elements, in the same method. Most of those were relaxed by a learned potential and then loosely by DFT, which in a few left the potential's cell as it was.", "The states at the Fermi level are averaged over about 0.1 eV.", "The formation energy is relative to fcc Sr (ferromagnetic in r²SCAN, unlike the real metal; the moments lower that metal by about 8 meV per Sr atom), hcp Mg and tetragonal In.", "The relaxed crystal is itself among the listed phases, one from the Materials Project."], "structure": {"cell": {"a": 8.203}, "sites": [["Sr", "8c", 0.25, 0.25, 0.25], ["Mg", "4a", 0, 0, 0], ["In", "4b", 0.5, 0.5, 0.5]], "relaxed_in": "r²SCAN", "before_relaxation": {"source": "a calculated one from the Materials Project", "space_group": "Fm-3m", "cell": {"a": 8.193}, "sites": [["Sr", "8c", 0.25, 0.25, 0.25], ["Mg", "4a", 0, 0, 0], ["In", "4b", 0.5, 0.5, 0.5]]}}, "values": {"formation_energy_eV_per_atom": -0.321, "energy_above_hull_meV_per_atom": 36, "cohesive_energy_eV_per_atom": 2.25, "band_gap_eV": 0.0, "states_at_fermi_level_per_eV_per_atom": 0.65, "unenhanced_sommerfeld_coefficient_mJ_per_K2_per_mol_of_atoms": 1.53, "density_g_per_cm3": 3.78, "volume_Å3_per_atom": 34.49, "magnetic_order": "none", "dimensions_of_bonding": 3, "is_polar": false, "nearest_neighbours_Å": {"Sr–In": 3.55, "Sr–Mg": 3.55}, "neighbours": {"Sr": "4 In at 3.55 Å, 4 Mg at 3.55 Å and 6 Sr at 4.10 Å", "Mg": "8 Sr at 3.55 Å [cube]", "In": "8 Sr at 3.55 Å [cube]"}, "lowest_mixture_of_other_formulas": [{"formula": "Sr28In11", "space_group": "Imm2", "share_of_atoms": 0.433, "formation_energy_eV_per_atom": -0.388, "structure_is_from": "the Materials Project"}, {"formula": "SrMgIn", "space_group": "P4/nmm", "share_of_atoms": 0.383, "formation_energy_eV_per_atom": -0.428, "structure_is_by_analogy": true}, {"formula": "SrMg2", "space_group": "P6_3/mmc", "share_of_atoms": 0.183, "formation_energy_eV_per_atom": -0.111, "structure_is_from": "the Materials Project"}], "energy_above_that_mixture_meV_per_atom": 31}, "notes_on_the_results": {"notes": ["The crystal lies 36 meV per atom above another structure of this formula, one built by analogy with a form of Ba₂MgIn, in space group Cmcm. That structure has a formation energy of −0.357 eV per atom and 34.9 Å³ per atom, and is listed with 8 atoms in its primitive cell. On its own mesh of k-points, that structure's gap is zero in r²SCAN.", "No lower state came from starting with parallel or opposed spins."]}, "run_times": {"relaxation_and_ground_state": ["The learned potential PET-MAD, first guess at the structure, which DFT may not use (4 atoms): 8 s on 4 vCPUs (Intel Xeon).", "r²SCAN single point, 6 runs: from 6 s (4 atoms, 4×4×4 k-mesh, spin-polarised) to 12 s (8 atoms, 108 k-points, spin-polarised, light settings) on 4 vCPUs (AMD EPYC), summing to 49 s.", "r²SCAN relaxation, 2 runs (4 atoms): 6 s (7×7×7 k-mesh, 2 steps) and 16 s (12×12×12 k-mesh, 4 steps) on 4 vCPUs (AMD EPYC).", "r²SCAN single point with band energies (4 atoms, 7×7×7 k-mesh, bands at 72 k-points): 10 s on 4 vCPUs (AMD EPYC).", "Together these used 5.9 vCPU-minutes."]}}